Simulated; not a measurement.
{"formula": "SrCa3Pd", "space_group": "Pm-3m", "property": "Bader charges", "method": {"name": "r²SCAN, with Bader's analysis of the density", "program": "our DFT code", "known_error": "In our tests on over 100 crystals, our DFT code's and VASP's mean charges of an element differed by 0.01 e in the median, and by about 0.3 e at most, in perchlorates, where our DFT code's match a calculation with all the electrons."}, "notes": ["A Bader charge is not an oxidation state: in a salt it's usually smaller, and in an alloy it also counts how the atoms share the space.", "Our own script averages the atoms' charges, and gives any maximum of the density on a bond between two like atoms of a non-metal or metalloid to those atoms."], "caution": "Some of these results are doubtful; see the notes after them.", "structure": {"cell": {"a": 5.754}, "sites": [["Sr", "1a", 0, 0, 0], ["Ca", "3c", 0, 0.5, 0.5], ["Pd", "1b", 0.5, 0.5, 0.5]], "relaxed_in": "r²SCAN", "starting_structure": "a calculated one from the Alexandria database"}, "values": {"mean_charges_e": null}, "ground_state": {"method": "r²SCAN", "program": "our DFT code", "energy_above_hull_meV_per_atom": 30, "magnetic_order": "ferromagnetic"}, "notes_on_the_results": {"notes": ["A run for this analysis departs from the ground state's: a moment differs by 0.35 μB. So one of the two isn't converged, or they are in different states. For that reason its figures, which follow, don't count as the crystal's values.", "Bader charges, in e, as each element's mean: Sr +0.62, Ca +0.99 and Pd −3.59.", "The atoms' regions have mean volumes, in Å³, of: Sr 40.8, Ca 24.7 and Pd 75.6.", "The remaining notes are on the crystal's structure and ground state.", "DFT often gives a metal weak moments that the real one lacks, so this one's may not be real."]}, "run_times": {"this_property": ["Our DFT code, r²SCAN single point with Bader charges, 2 runs (5 atoms, 500 k-points, spin-polarised): 34 to 36 s each on 4 vCPUs (AMD EPYC)."]}}